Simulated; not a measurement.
{"formula": "LaYCu", "space_group": "I4mm", "property": "orbital make-up of the electronic states", "method": {"name": "r²SCAN, with Löwdin's projections of the states", "program": "our DFT code", "known_error": "In our tests on 61 crystals, our DFT code and VASP agreed within 0.05 eV on a centre and 1 point on a share nine times in ten, but another choice of orbitals often changes a share by 10 to 60% of itself, and typically moves a centre by 0.1 eV, or by 0.3 for an early metal's d and 0.7 for a metal's p."}, "notes": ["Our DFT code projects the states on free atoms' orbitals, made orthogonal by Löwdin's method, and our own script averages over energy, so counts and shares are approximate.", "A shell's centre is the mean energy of the middle 80% of its filled states, over all its element's atoms, and its marks are the means around their 10% and 90% points. Its count includes its share of the bonds, so a formally empty shell has one too.", "Energies are from the Fermi level, and states are counted down to −12 eV, or −17 for La 5d and Y 4d. A shell may have gaps between its marks, so its centre is a mean and needn't be a level. Weight in a distant band can pull a mark far out, and the centre too.", "Densities of states are of both spins, and are converged to about 5%, except beside narrow peaks and in dips. Those at the Fermi level are averaged over about 0.1 eV, so beside a steep edge they take in its tail.", "The rest of the states lies in shells that aren't named, such as most elements' outer s, or in no orbital, as between the atoms. Most metals' empty p shells aren't projected on, so their neighbours' counts and shares take in part of that weight.", "The d shells of La and Y are wide enough to take in part of the neighbours' states, so their weight in the filled states and at the Fermi level can be too high.", "The f shell of La is empty in the free atom, so its count is mixed in from other states, and its weight in the filled states and at the Fermi level depends much on the projection."], "structure": {"cell": {"a": 3.566, "c": 12.899}, "sites": [["La", "2a", 0, 0, 0], ["Y", "2a", 0, 0, 0.2665], ["Cu", "2a", 0, 0, 0.6529]], "relaxed_in": "r²SCAN", "starting_structure": "a calculated one from the Alexandria database"}, "values": {"filled_shells": {"La 5d": {"electrons_per_atom": 2.4, "centre_eV": -1.3, "lower_mark_eV": -3.5, "upper_mark_eV": -0.2}, "La 4f": {"electrons_per_atom": 0.1, "centre_eV": -1.08, "lower_mark_eV": -3.3, "upper_mark_eV": -0.1}, "Y 4d": {"electrons_per_atom": 2.0, "centre_eV": -1.49, "lower_mark_eV": -3.6, "upper_mark_eV": -0.2}, "Cu 3d": {"electrons_per_atom": 9.7, "centre_eV": -3.16, "lower_mark_eV": -3.4, "upper_mark_eV": -2.8}}, "states_at_the_fermi_level_per_eV_per_atom": 1.04, "mean_states_per_eV_per_atom_in_ranges_from_the_fermi_level": {"−1.5 to 0 eV": 0.88, "−0.3 to 0 eV": 1.07, "0 to 0.3 eV": 1.27, "0 to 1.5 eV": 1.23}, "shares_at_the_fermi_level_percent": {"La 5d": 47, "Y 4d": 32, "Cu 3d": 5, "La 4f": 3, "the rest": 13}, "states_at_the_fermi_level_per_eV_per_atom_of_its_element": {"La 5d": 1.46, "La 4f": 0.11, "Y 4d": 0.99, "Cu 3d": 0.17}}, "ground_state": {"method": "r²SCAN", "program": "our DFT code", "energy_above_hull_meV_per_atom": 80, "magnetic_order": "none"}, "notes_on_the_results": {"notes": ["Within 1.5 eV of the Fermi level the density of states, per eV and atom and averaged over about 0.1 eV, is highest (1.89) at +1.10 eV. It stays above half of that from +0.53 to +1.28 eV. Within 1.5 eV of the Fermi level it is lowest (0.52) at −0.90 eV."]}, "run_times": {"this_property": ["Our DFT code, r²SCAN single point with density of states (3 atoms, 10×10×10 k-mesh, 19×19×19 k-mesh for the density of states): 40 s on 4 vCPUs (AMD EPYC)."]}}